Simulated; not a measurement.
{"formula": "CaZn2Si2O7·H2O", "space_group": "Aea2", "property": "orbital make-up of the electronic states", "method": {"name": "r²SCAN, with Löwdin's projections of the states", "program": "our DFT code", "known_error": "In our tests on 61 crystals, our DFT code and VASP agreed within 0.05 eV on a centre and 1 point on a share nine times in ten, but another choice of orbitals often changes a share by 10 to 60% of itself, and typically moves a centre by 0.1 eV, or by 0.3 for an early metal's d and 0.7 for a metal's p."}, "notes": ["Our DFT code projects the states on free atoms' orbitals, made orthogonal by Löwdin's method, and our own script averages over energy, so counts and shares are approximate.", "A shell's centre is the mean energy of the middle 80% of its filled states, over all its element's atoms, and its marks are the means around their 10% and 90% points. Its count includes its share of the bonds, so a formally empty shell has one too.", "What a shell has below the lowest energy that is counted, as in the 2s bands of N, O and F, is left out, so its count can be short.", "In our tests against measurement (in arXiv:1505.05245 and arXiv:2007.11150), r²SCAN put the d states of Zn and Cd 1.6 to 3.2 eV too high.", "Energies are from the valence-band top, and states are counted down to −12 eV, or −17 for Zn 3d. A shell may have gaps between its marks, so its centre is a mean and needn't be a level. Weight in a distant band can pull a mark far out, and the centre too.", "The shares of the highest filled and the lowest empty state are means over any states that are degenerate with them. Those within 0.3 eV can differ, since a flatter band nearby can outweigh that state.", "The empty d shell of Ca is projected on for the shares, and not for the counts.", "The d shell of Ca is wide enough to take in part of the neighbours' states, so its weight in the filled states can be too high.", "The remaining notes are on the crystal's structure and ground state.", "The gap in r²SCAN is typically 20 to 30% too narrow, by our tests."], "caution": "Some of these results are doubtful; see the notes after them.", "structure": {"cell": {"a": 12.492, "b": 6.292, "c": 8.537}, "sites": [["Ca", "4a", 0, 0, 0], ["Zn", "8b", 0.2472, 0.2421, 0.3824], ["H", "8b", 0.0469, 0.421, 0.8392], ["Si", "8b", 0.1183, 0.0038, 0.6227], ["O", "4a", 0, 0, 0.2684], ["O", "4a", 0, 0, 0.7133], ["O", "8b", 0.122, 0.3014, 0.0042], ["O", "8b", 0.128, 0.2243, 0.5272], ["O", "8b", 0.2069, 0.4936, 0.2628]], "relaxed_in": "r²SCAN", "starting_structure": "a measured one from the Crystallography Open Database"}, "values": {"filled_shells": {"Zn 3d": {"electrons_per_atom": 9.9, "centre_eV": -3.9, "lower_mark_eV": -5.2, "upper_mark_eV": -1.5}, "H 1s": {"electrons_per_atom": 0.4, "centre_eV": -6.76, "lower_mark_eV": -7.4, "upper_mark_eV": -4.2}, "Si 3p": {"electrons_per_atom": 0.9, "centre_eV": -4.2, "lower_mark_eV": -6.1, "upper_mark_eV": -1.6}, "O 2p": {"electrons_per_atom": 5.2, "centre_eV": -2.73, "lower_mark_eV": -6.0, "upper_mark_eV": -0.5}}, "shares_within_0.3_eV_of_the_valence_band_top_percent": {"O 2p": 86, "Zn 3d": 11, "Ca 3d": 1, "the rest": 2}, "shares_within_0.3_eV_of_the_conduction_band_bottom_percent": {"O 2p": 6, "H 1s": 4, "Si 3p": 1, "the rest": 89}, "shares_of_the_highest_filled_state_percent": {"O 2p": 89, "Zn 3d": 9, "Ca 3d": 1, "the rest": 1}, "shares_of_the_lowest_empty_state_percent": {"H 1s": 4, "O 2p": 4, "the rest": 91}}, "ground_state": {"method": "r²SCAN", "program": "our DFT code", "energy_above_hull_meV_per_atom": 2, "magnetic_order": "none"}, "notes_on_the_results": {"notes": ["The rest of the states lies in shells that aren't named, such as most elements' outer s, or in no orbital, as between the atoms. At the conduction-band bottom it is so large that the named shells are a poor description. Most metals' empty p shells aren't projected on, so their neighbours' counts and shares take in part of that weight."]}, "run_times": {"this_property": ["Our DFT code, r²SCAN single point with density of states, 2 runs (30 atoms, 75 k-points, 605-point k-mesh for the density of states): 65 to 78 s each on 16 vCPUs (AMD EPYC).", "Of these, the runs added for the analysis of the shells (methods run: r²SCAN) used 17 vCPU-minutes.", "Of these, the runs added for the analysis of the band edges (methods run: r²SCAN) used 21 vCPU-minutes.", "A calculation may also rest on runs that weren't added for it."]}}